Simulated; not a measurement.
{"formula": "In4GeSb2Te", "space_group": "I-42m", "property": "Pockels effect", "method": {"name": "r²SCAN perturbation theory for χ⁽²⁾, the Raman tensors and the Born charges, and r²SCAN+rVV10 finite displacements for the vibrations at Γ, in a clamped cell at 0 K and at low optical frequency", "program": "The DFT code, with our own scripts for combining those by Veithen, Gonze and Ghosez's formula", "known_error": "The error of these figures isn't known, since our tests against measurement counted no such run."}, "notes": ["The remaining notes are on the crystal's structure and ground state.", "Without spin–orbit coupling, a narrow gap in r²SCAN+rVV10 of a compound of Sb, Te, Hg or Tl can be too wide as well as too narrow.", "With spin–orbit coupling a gap in r²SCAN+rVV10 is usually too narrow, so it needn't be nearer the real one than the gap without."], "caution": "Some of these results are doubtful; see the notes after them.", "structure": {"cell": {"a": 6.442, "c": 12.903}, "sites": [["In", "8i", 0.2283, 0.2283, 0.1225], ["Ge", "2a", 0, 0, 0], ["Sb", "4d", 0, 0.5, 0.25], ["Te", "2b", 0, 0, 0.5]], "relaxed_in": "r²SCAN+rVV10", "starting_structure": "a calculated one from the Materials Project"}, "values": {"largest_r_pm_per_V": null, "largest_n3r_pm_per_V": null, "largest_n3r_over_the_permittivity_along_the_field_pm_per_V": null}, "ground_state": {"method": "r²SCAN+rVV10", "program": "dft", "energy_above_hull_meV_per_atom": 6, "magnetic_order": "none"}, "notes_on_the_results": {"notes": ["This run failed a check, so its figures are only in these notes, as calculated, and aren't given as values. In r²SCAN+rVV10 the gap is only 0.14 eV, under our limit of 0.3 eV, below which a response of third order may be far off. In r²SCAN+rVV10 the least direct gap is only 0.14 eV, under our limit of 0.7 eV, below which a response of third order depends strongly on the gap, and may not be converged. In r²SCAN+rVV10 the least direct gap is only 0.14 eV, under our limit of 0.3 eV, below which the response to a field may not be converged.", "The electrons' response keeps r²SCAN's own gap, which is about 0.2 eV on its k-mesh, though a mesh can miss the band edges. The cell is clamped, as above its acoustic resonances, so the part that a piezoelectric strain adds is left out.", "r in pm/V, with its electrons' and its ions' parts in brackets, and x, y and z along a, b and c: r₄₁ = +9.88 (+12.7, −2.83), r₆₃ = +8.91 (+12.3, −3.41), and symmetry gives the rest.", "The largest coefficient for any polarisation of the light and direction of the field is 11.1 pm/V, for light polarised at θ = 52° from z and φ = 45° from x, and a field at θ = 60° from z and φ = 45° from x. The clamped permittivity along that field is 18.3.", "Of that coefficient, taken as positive, the electrons give +14.5 pm/V and the ions −3.45. The ions' largest parts come from the vibrations at 176 cm⁻¹ (−1.38 pm/V, with its kinetic energy 53% on Sb and 47% on In), 221 cm⁻¹ (−0.61 pm/V, with 60% on Ge and 35% on In) and 159 cm⁻¹ (−0.58 pm/V, with 65% on Sb and 26% on In).", "The electrons' refractive index n at low frequency is 3.947 for light polarised across c and 3.886 along it. A field E changes the refractive index n by −n³rE/2.", "The product n³r reaches 669 pm/V, for about the same light and field as r.", "The ratio of n³r to the clamped permittivity along the field reaches 36.6 pm/V, for about the same light and field as r.", "Spin–orbit coupling, which this response leaves out, closes the crystal's calculated gap, and if it closes the real one these values don't hold."]}, "run_times": {"this_property": ["r²SCAN DFPT Raman tensors and χ⁽²⁾ with their ground state (8 atoms, 4×4×4 k-mesh, 7×7×7 k-mesh for the density and further k-points of its own for the field's response): 33 min on 16 vCPUs (AMD EPYC).", "r²SCAN+rVV10 finite-difference Γ-point phonons with their ground state (8 atoms, 147 k-points): 58 s on 16 vCPUs (AMD EPYC).", "r²SCAN DFPT permittivity and Born charges with their ground state (8 atoms, 147 k-points, 8×8×8 k-mesh for the density and further k-points of its own for the field's response): 64 s on 16 vCPUs (AMD EPYC).", "Together these used 9.4 vCPU-hours."]}}